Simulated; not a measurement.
{"formula": "Na2MnGe2Se6", "space_group": "I4/mcm", "property": "relaxed structure and ground state", "method": {"name": "r²SCAN0", "program": "dft", "in_general": "The crystal is relaxed with density functional theory in a plane-wave PAW code, using r²SCAN0, a hybrid of r²SCAN with a quarter of exact exchange, with spin. DFT starts from a learned potential's guess (PET-MAD or PET-OMat) where that lies near the starting structure, and from the starting structure too where the guess goes far. A few collinear magnetic orders are tried wherever a moment survives, and the relaxation keeps the starting symmetry unless such an order lowers it. All this is at 0 K, for perfectly ordered crystals, without zero-point energy, spin–orbit coupling, a Hubbard U or long-range dispersion forces. Here r²SCAN relaxes each crystal first and searches its magnetic orders. r²SCAN0 then relaxes it again on a coarser k-mesh, and its energy is corrected to the usual mesh by the change that r²SCAN shows between the two. In HSE06, where we tested it, that leaves an error of about 2 meV per atom in an insulator, and up to 20 in a metal. Where both functionals give a crystal no moments and a gap of over 0.15 eV, and r²SCAN shows that the coarser mesh displaces its structure, that is corrected in the same way."}, "caution": "Some of these results are doubtful; see the notes after them.", "structure": {"cell": {"a": 7.974, "c": 19.104}, "sites": [["Na", "8f", 0, 0, 0.1202], ["Mn", "4b", 0, 0.5, 0.25], ["Ge", "8g", 0, 0.5, 0.0834], ["Se", "8h", 0.1571, 0.6571, 0], ["Se", "16l", 0.1656, 0.6656, 0.3434]], "relaxed_in": "r²SCAN0", "starting_structure": "a measured one from the Crystallography Open Database", "before_relaxation": {"space_group": "I4/mcm", "cell": {"a": 7.772, "c": 19.077}, "sites": [["Na", "8f", 0, 0, 0.113], ["Mn", "4b", 0, 0.5, 0.25], ["Ge", "8g", 0, 0.5, 0.0842], ["Se", "8h", 0.1624, 0.6624, 0], ["Se", "16l", 0.1705, 0.6705, 0.3423]]}}, "values": {"volume_Å3_per_atom": 27.61, "density_g_per_cm3": 3.94, "formation_energy_eV_per_atom": -0.853, "band_gap_eV": 3.58, "magnetic_order": "antiferromagnetic", "net_spin_moment_μB_per_formula_unit": 0.0, "largest_atomic_spin_moment_μB": 4.48}, "measured": ["Measured at 153 K: a = 7.772 Å and c = 19.077 Å (Zhou et al., Journal of Materials Chemistry C, 2016; COD 7235124). The relaxed volume is 5.4% larger. In the measured cell, the relaxed fractional coordinates put every atom within 0.14 Å of its measured place."], "notes_on_the_results": {"notes": ["Relaxed Na₂MnGe₂Se₆: space group I4/mcm, 22 atoms in the primitive cell, 27.61 Å³ per atom, 3.94 g/cm³", "Neighbours: Na has 4 Se at 3.06 Å [NaSe₄, all to one side, with angles of 87 and 154°]. Mn has 4 Se at 2.58 Å [MnSe₄ tetrahedron, angles 93 to 119°]. Ge has 4 Se (2 at 2.33 and 2 at 2.38 Å) [GeSe₄ tetrahedron, angles 96 to 114°]. Se1 has 2 Ge at 2.38 Å (84° apart). Se2 has 1 Ge at 2.33 Å, 1 Mn at 2.58 Å (Ge–Se–Mn 81°) and 2 Na at 3.06 Å. The shortest Mn–Ge distance is 3.18 Å and Ge–Ge 3.19 Å.", "DFT ends in this structure both from the starting structure and from a learned potential's guess. Those two relaxations were in r²SCAN, from whose result r²SCAN0 went on.", "Formation energy: −0.853 eV per atom, from bcc Na (space group Im-3m), antiferromagnetic δ-Mn (space group Im-3m, not its usual form), Ge (space group Fd-3m) and trigonal Se (space group P3_121).", "Magnetism: undecided, since r²SCAN0 can't rank its best parallel and opposed orders. The results here are for the one that is antiferromagnetic, with no net moment. Spins are opposed in all of the Mn–Mn pairs at 5.64 Å and in none at 7.97 Å. The spins form alternating (100) layers, 4.0 Å apart. The moments within atomic spheres, whose radii are about 0.4 of each atom's shortest bond and so grow with it, are Mn ±4.48 μB. r²SCAN searched the magnetic orders from seven collinear starts, and its best with opposed spins was then relaxed in r²SCAN0, as were parallel spins. In r²SCAN0 it lies 0.8 meV per Mn below them, which is too little to rank them. The order that can't be ranked against this one has a net moment. The hybrid's coarser k-mesh shifts r²SCAN's own difference between the two by 3 meV per Mn, and may shift the hybrid's by much of that. So that difference isn't given as the energy between orders. In r²SCAN itself, the best order with opposed spins lies 6.7 meV per Mn below parallel spins.", "r²SCAN had relaxed the crystal to 26.91 Å³ per atom.", "Band gap (r²SCAN0): 3.58 eV on the run's own k-mesh. The search for edges between its points didn't find this state of the orbitals again, so the gap may be smaller."], "on_the_method": {"caveats": ["The search for edges between its points didn't find this state of the orbitals again, so the gap may be smaller."]}}, "run_times": {"this_calculation": ["r²SCAN single point, 8 runs (spin-polarised): from 16 s (22 atoms, 4 k-points) to 46 s (22 atoms, 32 k-points, light settings) on 4 vCPUs, summing to 4.5 min.", "r²SCAN single point, 10 runs (spin-polarised): from 12 s (44 atoms, 8 k-points, light settings) to 31 s (44 atoms, 32 k-points) on 16 vCPUs, summing to 3.5 min.", "r²SCAN relaxation, 2 runs (22 atoms, spin-polarised): 23 s (16 k-points, 6 steps) and 23 s (9 k-points, 5 steps) on 16 vCPUs (Intel Xeon).", "r²SCAN0 single point (44 atoms, 2 k-points, spin-polarised): 28 s on 32 vCPUs (AMD EPYC).", "r²SCAN0 single point (22 atoms, 4 k-points, spin-polarised): 31 s on 16 vCPUs (Intel Xeon).", "PBEsol+U single point, 2 runs (spin-polarised): 21 s (22 atoms, 9 k-points) and 42 s (44 atoms, 4 k-points) on 4 vCPUs (Intel Xeon).", "r²SCAN0 single point (44 atoms, 2 k-points, spin-polarised): 6.5 min on 32 vCPUs (AMD EPYC).", "r²SCAN0 single point (22 atoms, 4 k-points, spin-polarised): 3.1 min on 16 vCPUs (AMD EPYC).", "r²SCAN0 relaxation (44 atoms, 2 k-points, spin-polarised, 6 steps): 92 s on 32 vCPUs (AMD EPYC).", "r²SCAN0 relaxation (22 atoms, 4 k-points, spin-polarised, 6 steps): 2.9 min on 16 vCPUs (Intel Xeon).", "r²SCAN single point with band energies, 3 runs (44 atoms, 32 k-points, spin-polarised): from 53 s (bands at 14 k-points) to 1.8 min (bands at 7 k-points) on 16 vCPUs (Intel Xeon), summing to 3.6 min.", "r²SCAN0 single point with band energies (44 atoms, 9 k-points, bands at 2 k-points, spin-polarised): 84 s on 32 vCPUs (AMD EPYC).", "Together these used 9.5 vCPU-hours."]}}